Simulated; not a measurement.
{"formula": "Sr2InN2", "space_group": "Cmce", "property": "Bader charges", "method": {"name": "r²SCAN, with Bader's analysis of the density", "program": "our DFT code", "known_error": "In our tests on over 100 crystals, our DFT code's and VASP's mean charges of an element differed by 0.01 e in the median, and by about 0.3 e at most, in perchlorates, where our DFT code's match a calculation with all the electrons."}, "notes": ["A Bader charge is not an oxidation state: in a salt it's usually smaller, and in an alloy it also counts how the atoms share the space.", "Our own script averages the atoms' charges, and gives any maximum of the density on a bond between two like atoms of a non-metal or metalloid to those atoms.", "Electrons between the atoms, as in an electride, count as an atom's unless the density has a maximum there."], "caution": "The crystal's structure or ground state is in some doubt; see the notes after the results.", "values": {"mean_charges_e": {"Sr": 1.45, "In": 0.46, "N": -1.68}, "mean_basin_volumes_Å3": {"Sr": 18.4, "In": 26.2, "N": 19.5}}, "structure": {"cell": {"a": 5.355, "b": 11.945, "c": 12.751}, "sites": [["Sr", "8f", 0, 0.0377, 0.142], ["Sr", "8f", 0, 0.1405, 0.5502], ["In", "8f", 0, 0.2368, 0.3212], ["N", "8f", 0, 0.0631, 0.3601], ["N", "8f", 0, 0.1546, 0.9499]], "relaxed_in": "r²SCAN", "starting_structure": "a calculated one from the Materials Project"}, "ground_state": {"method": "r²SCAN", "program": "our DFT code", "energy_above_hull_meV_per_atom": 88, "magnetic_order": "ferromagnetic", "kind_of_order_is_decided_in_this_method": false}, "notes_on_the_results": {"notes": ["The remaining notes are on the crystal's structure and ground state.", "The magnetic order is undecided, since the lowest states are too close to rank with confidence. DFT often gives a metal weak moments that the real one lacks, so this one's may not be real."]}, "run_times": {"this_property": ["Our DFT code, r²SCAN single point with Bader charges (20 atoms, 240 k-points, spin-polarised): 2.1 min on 16 vCPUs (Intel Xeon)."]}}